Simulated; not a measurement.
{"material": "amorphous Ti₀.₉Al₀.₁O₁.₉₅ on Si", "family": "amorphous insulators on silicon, germanium and other cubic channels", "design": {"channel": "Si", "host": "Ti", "guest": "Al", "share": 0.1, "nitrogen": 0}, "what": "one periodic stack of amorphous Ti₀.₉Al₀.₁O₁.₉₅ and Si(001), with two interfaces", "formula": "Al4Ti36O94Si88", "method": "A stack is periodic, with two abrupt interfaces on Si(001), and has no native oxide, interlayer, hydrogen or fixed charge. The insulator has just enough extra anions to take the electrons of the faces' cut bonds. The insulator was melted and quenched between the faces by the learned potential PET-MAD, with every mass set to 25 u, under restraints that keep the channel whole, its back bonds free of anions, the anions apart and the film unpolarised. Then r²SCAN relaxed it for up to about eight steps at one k-point, with the channel's inner planes held, and lined up the two sides by the potentials at their atoms. The insulator's edges are medians over 6 cells of the glass alone, which PET-MAD quenched and r²SCAN relaxed. They are from PBE0 with 1/ε∞ of exact exchange, in one snapshot of PET-MAD's zero-point and 300 K vibrations. The channel's edges are HSE06's at r²SCAN's lattice, with the valence edge raised as spin–orbit coupling raises r²SCAN's. The code is our DFT code, but for the channel's lattice and spin–orbit shift and the glass's ε∞, which are VASP's.", "check_against_measurements": {"summary": "This method failed its check, against internal photoemission from one group on 12 channels and photoemission from seven groups on silicon. Between channels, a change in the insulator's conduction edge over the channel's valence edge was 0.68 eV off (root mean square), where 0.5 was allowed and predicting no change gives 0.70. A change of insulator was 0.69 eV off for electrons, against 0.64, and 0.87 for holes, against 0.92. Without silica, both were about twice as far off as predicting no change. Against internal photoemission, the conduction edges of insulators other than silica lay 0.5 eV too low on silicon, on average, and 0.5 eV too high on germanium. Barriers for holes were 0.7 eV too high on average, and Al₂O₃'s and HfO₂'s on silicon 0.9 to 2.3 eV too high. Nine of the alloy channels weren't compared, SiGe among them. The channel's gap, which the barrier for electrons subtracts, is unchecked, as are the density, the permittivity and the bonds.", "properties": {}}, "caveats": ["The potential feels no long-range field, and it sets where the ions near the interface end up, and so the interface's dipole. Melting eight pairs again in r²SCAN moved their mean barriers by up to 0.7 eV, and the standard errors leave that out.", "A stack has a gap if r²SCAN gives it over 0.3 eV at its one k-point. The others are averaged in, and the mean is unsound if they are the majority.", "By our own rule, a cell is partly crystallised if its cations' strongest Bragg peak is over half a perfect crystal's. Glassy ones have 0.15 to 0.4 of it, and some lie between.", "The hybrid's gaps of these glasses can miss those of real films by about 2 eV either way. Silica's is 9.9 eV against a measured 8.9 (Afanas'ev and Stesmans, 2000)."], "against_photoemission": "This very pair wasn't compared. In the check's TiO₂ on Si, the barrier for holes is 1.13 eV above one group's measured value. This design may miss by another amount.", "this_stack": {"electron_barrier_ev": 0.047, "hole_barrier_ev": 3.589, "r2scan_gap_at_one_k_point_ev": 0.239}, "mean_of_all_stacks": {"electron_barrier_ev": 0.201, "hole_barrier_ev": 3.436, "percent_with_a_gap": 50.0}, "partly_crystallised": false, "strongest_bragg_peak_of_the_cations": 0.182, "mean_atom_of_the_channel_faces": {"bonds_to_insulator_anions": 2.0, "bonds_to_insulator_cations": 0.0, "bonds_along_the_face": 0.0, "share_with_under_four_bonds": 0.0}, "largest_force_left_ev_angstrom": 0.174, "quench_ps": 13.8, "structure_from_learned_potential": {"lattice_angstrom": [[10.88, 0.0, 0.0], [0.0, 10.88, 0.0], [0.0, 0.0, 31.2]], "sites_fractional": [["Si", 0.0143, 0.0271, 0.4394], ["Si", 0.2279, 0.2302, 0.4346], ["Si", 0.0198, 0.5152, 0.4397], ["Si", 0.2211, 0.7279, 0.4398], ["Si", 0.503, 0.0272, 0.4365], ["Si", 0.7205, 0.2253, 0.4353], ["Si", 0.5234, 0.5255, 0.4347], ["Si", 0.7273, 0.7332, 0.4388], ["Si", 0.1228, 0.3771, 0.3931], ["Si", 0.3693, 0.1274, 0.3899], ["Si", 0.1179, 0.8745, 0.396], ["Si", 0.3704, 0.6287, 0.3946], ["Si", 0.6253, 0.3772, 0.3922], ["Si", 0.8702, 0.1235, 0.3934], ["Si", 0.6182, 0.8777, 0.3959], ["Si", 0.8744, 0.6251, 0.3961], ["Si", 0.9968, 0.2504, 0.3497], ["Si", 0.2456, 0.9951, 0.3495], ["Si", 0.9967, 0.7504, 0.3505], ["Si", 0.2512, 0.4998, 0.3496], ["Si", 0.4987, 0.2526, 0.3485], ["Si", 0.7476, 0.996, 0.35], ["Si", 0.4974, 0.752, 0.3502], ["Si", 0.7535, 0.5006, 0.3497], ["Si", 0.125, 0.125, 0.3051], ["Si", 0.375, 0.375, 0.3051], ["Si", 0.125, 0.625, 0.3051], ["Si", 0.375, 0.875, 0.3051], ["Si", 0.625, 0.125, 0.3051], ["Si", 0.875, 0.375, 0.3051], ["Si", 0.625, 0.625, 0.3051], ["Si", 0.875, 0.875, 0.3051], ["Si", 0.0, 0.0, 0.2615], ["Si", 0.25, 0.25, 0.2615], ["Si", 0.0, 0.5, 0.2615], ["Si", 0.25, 0.75, 0.2615], ["Si", 0.5, 0.0, 0.2615], ["Si", 0.75, 0.25, 0.2615], ["Si", 0.5, 0.5, 0.2615], ["Si", 0.75, 0.75, 0.2615], ["Si", 0.125, 0.375, 0.2179], ["Si", 0.375, 0.125, 0.2179], ["Si", 0.125, 0.875, 0.2179], ["Si", 0.375, 0.625, 0.2179], ["Si", 0.625, 0.375, 0.2179], ["Si", 0.875, 0.125, 0.2179], ["Si", 0.625, 0.875, 0.2179], ["Si", 0.875, 0.625, 0.2179], ["Si", 0.0, 0.25, 0.1744], ["Si", 0.25, 0.0, 0.1744], ["Si", 0.0, 0.75, 0.1744], ["Si", 0.25, 0.5, 0.1744], ["Si", 0.5, 0.25, 0.1744], ["Si", 0.75, 0.0, 0.1744], ["Si", 0.5, 0.75, 0.1744], ["Si", 0.75, 0.5, 0.1744], ["Si", 0.125, 0.125, 0.1308], ["Si", 0.375, 0.375, 0.1308], ["Si", 0.125, 0.625, 0.1308], ["Si", 0.375, 0.875, 0.1308], ["Si", 0.625, 0.125, 0.1308], ["Si", 0.875, 0.375, 0.1308], ["Si", 0.625, 0.625, 0.1308], ["Si", 0.875, 0.875, 0.1308], ["Si", 0.0022, 0.9991, 0.0868], ["Si", 0.2449, 0.2525, 0.0863], ["Si", 0.0027, 0.5003, 0.0871], ["Si", 0.2515, 0.746, 0.0865], ["Si", 0.4962, 0.0065, 0.0873], ["Si", 0.7461, 0.2491, 0.0879], ["Si", 0.5013, 0.5009, 0.086], ["Si", 0.7453, 0.7521, 0.0868], ["Si", 0.1271, 0.3811, 0.0408], ["Si", 0.3654, 0.1249, 0.0427], ["Si", 0.1237, 0.8677, 0.0431], ["Si", 0.379, 0.6267, 0.0412], ["Si", 0.62, 0.3668, 0.0427], ["Si", 0.8725, 0.1262, 0.0458], ["Si", 0.6241, 0.8877, 0.0443], ["Si", 0.8707, 0.6199, 0.0454], ["Si", 0.9743, 0.2696, 0.0036], ["Si", 0.2613, 0.9766, 0.9995], ["Si", 0.9749, 0.7609, 0.0022], ["Si", 0.277, 0.4822, 0.996], ["Si", 0.4737, 0.2621, 0.9985], ["Si", 0.776, 0.9836, 0.9997], ["Si", 0.4812, 0.7853, 0.0019], ["Si", 0.769, 0.4721, 0.0029], ["O", 0.5757, 0.9766, 0.8964], ["Ti", 0.3862, 0.4825, 0.6087], ["O", 0.8202, 0.0782, 0.6449], ["O", 0.5213, 0.1864, 0.9571], ["O", 0.5574, 0.4793, 0.5949], ["O", 0.3706, 0.8794, 0.9855], ["O", 0.6409, 0.4091, 0.8077], ["O", 0.1829, 0.2541, 0.8977], ["O", 0.4553, 0.596, 0.6628], ["O", 0.3711, 0.3433, 0.6373], ["O", 0.8798, 0.6045, 0.7811], ["O", 0.9701, 0.446, 0.4827], ["Ti", 0.2599, 0.932, 0.8992], ["O", 0.6998, 0.5113, 0.6714], ["O", 0.7315, 0.2088, 0.587], ["O", 0.4329, 0.6183, 0.827], ["O", 0.509, 0.3971, 0.721], ["Ti", 0.7515, 0.9068, 0.6937], ["O", 0.9792, 0.6999, 0.8532], ["Ti", 0.01, 0.7279, 0.7962], ["Ti", 0.1493, 0.1103, 0.6831], ["O", 0.4283, 0.9928, 0.479], ["O", 0.2833, 0.4546, 0.7669], ["Ti", 0.5658, 0.5453, 0.7064], ["O", 0.3848, 0.2672, 0.8036], ["O", 0.2292, 0.5602, 0.6213], ["O", 0.2867, 0.2788, 0.479], ["Ti", 0.3723, 0.7293, 0.6906], ["Ti", 0.5542, 0.2635, 0.8118], ["Ti", 0.4987, 0.1428, 0.9], ["O", 0.5514, 0.0579, 0.5936], ["Ti", 0.9853, 0.9114, 0.6279], ["Ti", 0.0356, 0.0394, 0.5416], ["O", 0.6854, 0.9024, 0.7538], ["O", 0.2951, 0.2352, 0.71], ["Al", 0.9868, 0.2379, 0.8221], ["O", 0.972, 0.5589, 0.6708], ["O", 0.6625, 0.5732, 0.7583], ["O", 0.8754, 0.8715, 0.9967], ["O", 0.9123, 0.8077, 0.7476], ["O", 0.0296, 0.9026, 0.8033], ["Ti", 0.8127, 0.6407, 0.6577], ["O", 0.7071, 0.0259, 0.5226], ["O", 0.0441, 0.064, 0.6063], ["O", 0.4732, 0.4618, 0.4777], ["O", 0.3646, 0.0476, 0.8835], ["O", 0.2337, 0.5452, 0.9514], ["O", 0.9677, 0.155, 0.8711], ["Ti", 0.3162, 0.6041, 0.7843], ["O", 0.7785, 0.7884, 0.4838], ["O", 0.1428, 0.2711, 0.8116], ["O", 0.2691, 0.7905, 0.4827], ["Ti", 0.9961, 0.986, 0.7479], ["O", 0.7511, 0.0229, 0.9507], ["O", 0.4282, 0.6483, 0.7406], ["Ti", 0.09, 0.1357, 0.9136], ["Ti", 0.2142, 0.3052, 0.7569], ["O", 0.6256, 0.6267, 0.4498], ["O", 0.122, 0.6194, 0.4528], ["Ti", 0.4055, 0.3488, 0.5126], ["O", 0.045, 0.9663, 0.6854], ["O", 0.0023, 0.7111, 0.9537], ["O", 0.7484, 0.7663, 0.9089], ["Ti", 0.4281, 0.9784, 0.6767], ["O", 0.9631, 0.9986, 0.4878], ["Ti", 0.2846, 0.3208, 0.8539], ["O", 0.925, 0.912, 0.5656], ["Ti", 0.9612, 0.38, 0.6885], ["O", 0.7904, 0.4206, 0.5539], ["O", 0.7106, 0.5316, 0.9601], ["O", 0.4292, 0.833, 0.6416], ["O", 0.6108, 0.1891, 0.8592], ["O", 0.6736, 0.7392, 0.8127], ["O", 0.7013, 0.7322, 0.7007], ["Ti", 0.5251, 0.8832, 0.5924], ["O", 0.1665, 0.6832, 0.7872], ["O", 0.0355, 0.2295, 0.6633], ["O", 0.6402, 0.1588, 0.7755], ["Ti", 0.1197, 0.6427, 0.6497], ["Ti", 0.7783, 0.884, 0.5324], ["Al", 0.6265, 0.1417, 0.5491], ["Ti", 0.4486, 0.2827, 0.6839], ["O", 0.121, 0.1312, 0.4483], ["O", 0.4168, 0.2924, 0.8859], ["O", 0.6151, 0.2939, 0.6489], ["O", 0.2568, 0.4856, 0.8594], ["O", 0.6683, 0.8221, 0.5712], ["O", 0.7854, 0.9831, 0.8391], ["O", 0.9299, 0.104, 0.7937], ["Ti", 0.7513, 0.7296, 0.7619], ["O", 0.0837, 0.7826, 0.62], ["O", 0.087, 0.3729, 0.7274], ["O", 0.2788, 0.7637, 0.8948], ["O", 0.6652, 0.5664, 0.8713], ["O", 0.3917, 0.8823, 0.7198], ["O", 0.6099, 0.1297, 0.447], ["Ti", 0.6232, 0.6273, 0.9244], ["O", 0.3759, 0.3713, 0.9864], ["O", 0.8413, 0.034, 0.7272], ["O", 0.413, 0.8683, 0.5542], ["O", 0.5607, 0.7476, 0.961], ["Ti", 0.7055, 0.4274, 0.6088], ["Al", 0.3203, 0.9171, 0.5111], ["Ti", 0.804, 0.4467, 0.7791], ["O", 0.6227, 0.952, 0.6624], ["O", 0.5151, 0.127, 0.686], ["Ti", 0.597, 0.5897, 0.8206], ["O", 0.5183, 0.2414, 0.5294], ["O", 0.9276, 0.9149, 0.897], ["O", 0.8933, 0.3641, 0.8157], ["Ti", 0.3107, 0.5971, 0.9012], ["O", 0.7872, 0.5971, 0.6063], ["O", 0.7781, 0.2683, 0.481], ["Ti", 0.9203, 0.7538, 0.9039], ["Ti", 0.728, 0.9404, 0.8983], ["O", 0.3378, 0.4364, 0.556], ["O", 0.2028, 0.0118, 0.9518], ["O", 0.8736, 0.3726, 0.988], ["Ti", 0.9119, 0.1947, 0.6135], ["O", 0.9646, 0.2104, 0.5507], ["O", 0.1283, 0.9931, 0.8727], ["O", 0.8703, 0.3487, 0.6348], ["O", 0.8405, 0.3732, 0.728], ["O", 0.2838, 0.0432, 0.6576], ["Al", 0.9617, 0.998, 0.8463], ["Ti", 0.75, 0.0403, 0.7824], ["Ti", 0.8827, 0.3412, 0.5182], ["O", 0.2105, 0.6998, 0.6939], ["O", 0.1888, 0.0003, 0.5315], ["Ti", 0.6527, 0.1326, 0.6388], ["O", 0.1236, 0.1032, 0.7418], ["O", 0.8555, 0.8214, 0.653], ["O", 0.4636, 0.5704, 0.9176], ["O", 0.022, 0.1918, 0.963]]}, "structure_after_r2scan": {"lattice_angstrom": [[10.88, 0.0, 0.0], [0.0, 10.88, 0.0], [0.0, 0.0, 31.2]], "sites_fractional": [["Si", 0.0201, 0.0266, 0.4378], ["Si", 0.2333, 0.2293, 0.4339], ["Si", 0.0243, 0.5145, 0.4361], ["Si", 0.225, 0.7255, 0.4383], ["Si", 0.5079, 0.0268, 0.4329], ["Si", 0.7248, 0.2245, 0.4342], ["Si", 0.5284, 0.5263, 0.433], ["Si", 0.7317, 0.732, 0.4359], ["Si", 0.1283, 0.3755, 0.3921], ["Si", 0.3717, 0.1277, 0.3884], ["Si", 0.122, 0.8737, 0.3957], ["Si", 0.3734, 0.6273, 0.3939], ["Si", 0.6298, 0.3777, 0.3919], ["Si", 0.8738, 0.1229, 0.393], ["Si", 0.6223, 0.8768, 0.3945], ["Si", 0.8769, 0.6237, 0.3945], ["Si", 0.9991, 0.2508, 0.3492], ["Si", 0.2465, 0.9957, 0.3488], ["Si", 0.9987, 0.7512, 0.3499], ["Si", 0.2532, 0.5005, 0.3488], ["Si", 0.5009, 0.2543, 0.348], ["Si", 0.7494, 0.9971, 0.3492], ["Si", 0.4987, 0.7519, 0.3495], ["Si", 0.7546, 0.5011, 0.3486], ["Si", 0.125, 0.125, 0.3051], ["Si", 0.375, 0.375, 0.3051], ["Si", 0.125, 0.625, 0.3051], ["Si", 0.375, 0.875, 0.3051], ["Si", 0.625, 0.125, 0.3051], ["Si", 0.875, 0.375, 0.3051], ["Si", 0.625, 0.625, 0.3051], ["Si", 0.875, 0.875, 0.3051], ["Si", 0.0, 0.0, 0.2615], ["Si", 0.25, 0.25, 0.2615], ["Si", 0.0, 0.5, 0.2615], ["Si", 0.25, 0.75, 0.2615], ["Si", 0.5, 0.0, 0.2615], ["Si", 0.75, 0.25, 0.2615], ["Si", 0.5, 0.5, 0.2615], ["Si", 0.75, 0.75, 0.2615], ["Si", 0.125, 0.375, 0.2179], ["Si", 0.375, 0.125, 0.2179], ["Si", 0.125, 0.875, 0.2179], ["Si", 0.375, 0.625, 0.2179], ["Si", 0.625, 0.375, 0.2179], ["Si", 0.875, 0.125, 0.2179], ["Si", 0.625, 0.875, 0.2179], ["Si", 0.875, 0.625, 0.2179], ["Si", 0.0, 0.25, 0.1744], ["Si", 0.25, 0.0, 0.1744], ["Si", 0.0, 0.75, 0.1744], ["Si", 0.25, 0.5, 0.1744], ["Si", 0.5, 0.25, 0.1744], ["Si", 0.75, 0.0, 0.1744], ["Si", 0.5, 0.75, 0.1744], ["Si", 0.75, 0.5, 0.1744], ["Si", 0.125, 0.125, 0.1308], ["Si", 0.375, 0.375, 0.1308], ["Si", 0.125, 0.625, 0.1308], ["Si", 0.375, 0.875, 0.1308], ["Si", 0.625, 0.125, 0.1308], ["Si", 0.875, 0.375, 0.1308], ["Si", 0.625, 0.625, 0.1308], ["Si", 0.875, 0.875, 0.1308], ["Si", 0.9985, 0.0015, 0.0866], ["Si", 0.2474, 0.2501, 0.0867], ["Si", 0.0043, 0.4989, 0.0875], ["Si", 0.2529, 0.7446, 0.0867], ["Si", 0.5, 0.0031, 0.0877], ["Si", 0.7498, 0.2461, 0.0867], ["Si", 0.5029, 0.5009, 0.0862], ["Si", 0.7456, 0.7518, 0.0866], ["Si", 0.1267, 0.3764, 0.0415], ["Si", 0.374, 0.1247, 0.0437], ["Si", 0.1217, 0.8684, 0.0452], ["Si", 0.3812, 0.6253, 0.0405], ["Si", 0.6244, 0.3694, 0.0431], ["Si", 0.8737, 0.1247, 0.0408], ["Si", 0.6234, 0.8847, 0.0424], ["Si", 0.8743, 0.6214, 0.0462], ["Si", 0.9794, 0.2715, 0.9996], ["Si", 0.2627, 0.9778, 0.0049], ["Si", 0.9751, 0.764, 0.0029], ["Si", 0.2786, 0.4748, 0.9992], ["Si", 0.481, 0.2635, 0.9996], ["Si", 0.7713, 0.9795, 0.9962], ["Si", 0.4801, 0.7833, 0.9993], ["Si", 0.7754, 0.4741, 0.0042], ["O", 0.6174, 0.9805, 0.8723], ["Ti", 0.4231, 0.4934, 0.6045], ["O", 0.8503, 0.0961, 0.6442], ["O", 0.5383, 0.1991, 0.957], ["O", 0.5912, 0.4965, 0.5919], ["O", 0.3601, 0.8725, 0.9835], ["O", 0.6846, 0.4058, 0.8099], ["O", 0.2373, 0.2353, 0.8984], ["O", 0.5033, 0.6207, 0.6595], ["O", 0.4074, 0.3633, 0.6383], ["O", 0.9222, 0.6087, 0.7824], ["O", 0.9763, 0.4391, 0.4787], ["Ti", 0.2938, 0.911, 0.9149], ["O", 0.7417, 0.522, 0.6676], ["O", 0.7651, 0.1957, 0.5805], ["O", 0.463, 0.6095, 0.8202], ["O", 0.5595, 0.4221, 0.7162], ["Ti", 0.7742, 0.9046, 0.6951], ["O", 0.0131, 0.7229, 0.854], ["Ti", 0.0488, 0.7404, 0.7962], ["Ti", 0.1574, 0.0976, 0.6722], ["O", 0.4305, 0.9916, 0.4746], ["O", 0.3189, 0.4901, 0.7541], ["Ti", 0.6118, 0.5724, 0.7037], ["O", 0.4145, 0.3115, 0.7994], ["O", 0.2744, 0.5827, 0.6186], ["O", 0.2949, 0.276, 0.4786], ["Ti", 0.4134, 0.7499, 0.6851], ["Ti", 0.6002, 0.2626, 0.826], ["Ti", 0.5509, 0.1235, 0.9041], ["O", 0.5765, 0.0613, 0.5911], ["Ti", 0.0035, 0.909, 0.623], ["Ti", 0.053, 0.0412, 0.5384], ["O", 0.7168, 0.8973, 0.756], ["O", 0.3654, 0.2531, 0.7148], ["Al", 0.0281, 0.2325, 0.8173], ["O", 0.0164, 0.5647, 0.6687], ["O", 0.7043, 0.5727, 0.7595], ["O", 0.8727, 0.8687, 0.9904], ["O", 0.949, 0.8143, 0.7504], ["O", 0.0756, 0.9197, 0.8021], ["Ti", 0.8572, 0.6454, 0.6555], ["O", 0.7129, 0.0181, 0.5171], ["O", 0.0702, 0.0639, 0.6052], ["O", 0.4804, 0.46, 0.4763], ["O", 0.4191, 0.009, 0.9087], ["O", 0.2334, 0.5337, 0.9536], ["O", 0.0227, 0.142, 0.8645], ["Ti", 0.3584, 0.6316, 0.7756], ["O", 0.7922, 0.7862, 0.4801], ["O", 0.1853, 0.2704, 0.8081], ["O", 0.276, 0.7829, 0.4819], ["Ti", 0.0277, 0.9954, 0.7467], ["O", 0.7332, 0.0156, 0.9463], ["O", 0.4801, 0.6812, 0.7362], ["Ti", 0.1261, 0.1332, 0.915], ["Ti", 0.2824, 0.3256, 0.7561], ["O", 0.6279, 0.6295, 0.4491], ["O", 0.1237, 0.6188, 0.4512], ["Ti", 0.4185, 0.344, 0.5106], ["O", 0.0611, 0.9578, 0.6801], ["O", 0.0156, 0.7086, 0.9556], ["O", 0.77, 0.7662, 0.906], ["Ti", 0.4569, 0.0013, 0.67], ["O", 0.9707, 0.9954, 0.487], ["Ti", 0.3136, 0.3087, 0.8494], ["O", 0.9399, 0.9191, 0.5638], ["Ti", 0.008, 0.3853, 0.688], ["O", 0.8112, 0.4231, 0.5514], ["O", 0.7184, 0.5462, 0.9629], ["O", 0.4549, 0.8533, 0.6358], ["O", 0.6795, 0.2101, 0.8722], ["O", 0.7097, 0.7312, 0.8155], ["O", 0.7401, 0.7282, 0.7026], ["Ti", 0.5499, 0.8894, 0.5856], ["O", 0.2046, 0.6998, 0.7867], ["O", 0.0646, 0.2368, 0.6583], ["O", 0.6671, 0.1496, 0.7875], ["Ti", 0.1604, 0.6531, 0.6484], ["Ti", 0.797, 0.8844, 0.5275], ["Al", 0.649, 0.143, 0.5444], ["Ti", 0.5009, 0.3033, 0.681], ["O", 0.1245, 0.1323, 0.4484], ["O", 0.462, 0.2242, 0.8674], ["O", 0.6555, 0.305, 0.6424], ["O", 0.2917, 0.4665, 0.8636], ["O", 0.693, 0.8197, 0.5679], ["O", 0.8442, 0.9755, 0.836], ["O", 0.957, 0.121, 0.7833], ["Ti", 0.7884, 0.7291, 0.7649], ["O", 0.1058, 0.7815, 0.6165], ["O", 0.1329, 0.3734, 0.7229], ["O", 0.3038, 0.747, 0.9004], ["O", 0.6713, 0.5621, 0.8738], ["O", 0.4246, 0.9061, 0.7134], ["O", 0.6119, 0.1311, 0.4448], ["Ti", 0.6288, 0.6304, 0.9256], ["O", 0.3768, 0.3656, 0.9866], ["O", 0.8642, 0.0293, 0.7243], ["O", 0.4347, 0.8678, 0.5488], ["O", 0.5558, 0.7604, 0.9553], ["Ti", 0.7423, 0.4459, 0.6064], ["Al", 0.3324, 0.911, 0.5077], ["Ti", 0.8476, 0.4492, 0.7794], ["O", 0.6557, 0.958, 0.6614], ["O", 0.5556, 0.1406, 0.6804], ["Ti", 0.6281, 0.5815, 0.8198], ["O", 0.5355, 0.2411, 0.5275], ["O", 0.951, 0.9187, 0.9025], ["O", 0.9393, 0.3645, 0.8148], ["Ti", 0.3237, 0.5801, 0.907], ["O", 0.8346, 0.6055, 0.6032], ["O", 0.7817, 0.26, 0.4818], ["Ti", 0.9416, 0.7544, 0.9056], ["Ti", 0.7577, 0.9372, 0.8923], ["O", 0.3618, 0.4324, 0.5561], ["O", 0.2032, 0.0179, 0.9582], ["O", 0.877, 0.3757, 0.9859], ["Ti", 0.9385, 0.2059, 0.6098], ["O", 0.991, 0.2135, 0.547], ["O", 0.1715, 0.9749, 0.8809], ["O", 0.9016, 0.358, 0.6301], ["O", 0.8834, 0.384, 0.7274], ["O", 0.311, 0.0675, 0.6528], ["Al", 0.0169, 0.9792, 0.8523], ["Ti", 0.7868, 0.0382, 0.7831], ["Ti", 0.896, 0.336, 0.515], ["O", 0.2519, 0.7166, 0.692], ["O", 0.2038, 0.996, 0.5288], ["Ti", 0.6873, 0.1378, 0.6344], ["O", 0.1549, 0.0982, 0.7314], ["O", 0.8753, 0.8258, 0.6509], ["O", 0.4766, 0.5528, 0.9234], ["O", 0.0344, 0.2106, 0.956]]}, "definitions": "The barrier for holes is the channel's valence edge less the insulator's, and that for electrons is the insulator's conduction edge less the channel's. By our own rule, the glass's valence edge passes over one filled level for every 20 anions, which in oxides usually puts it 0.2 to 0.7 eV under the highest, and with nitrogen can put it further. Its conduction edge passes over up to as many empty levels that are spread over fewer than ten atoms.", "run_times": ["r²SCAN and HSE06 on the channel's crystal in our DFT code (8 atoms): 26 s on 16 vCPUs (Intel Xeon).", "melt, quench and vibrations of the glass with PET-MAD, 6 runs (106 atoms): 2,330 to 3,290 s each on 4 vCPUs (AMD EPYC).", "r²SCAN relaxation of the glass in our DFT code, 6 runs (106 atoms): 191 to 702 s each on 16 vCPUs (AMD EPYC, Intel Xeon).", "levels of the glass in our DFT code, once with HSE06 and twice with dielectric-dependent PBE0, 6 runs (106 atoms): 245 to 395 s each on 16 vCPUs (AMD EPYC).", "melt and quench of the insulator on the channel with PET-MAD, 10 runs (222 atoms): 589 to 4,146 s each on 16 vCPUs (AMD EPYC, Intel Xeon).", "r²SCAN relaxation of the stack in our DFT code, 10 runs (222 atoms): 184 to 561 s each on 16 vCPUs (AMD EPYC, Intel Xeon)."]}